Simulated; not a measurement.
{"formula": "Mn3RuN", "space_group": "Pmmm", "property": "Mössbauer parameters", "of": {"nucleus": "99Ru"}, "method": {"name": "r²SCAN", "program": "dft", "known_error": "In our tests its isomer shifts missed 11 measured ones by 0.06 mm/s on average, of a range of 1.9."}, "notes": ["The parameters are for atoms at rest. Velocities are for the γ ray of 89.4 keV. The coupling is eQVzz, for the excited level's tabulated quadrupole moment Q of +231 mb (Stone, IAEA, INDC(NDS)-0833, 2021).", "The hyperfine field rests on the calculated magnetic order, leaves out its orbital and dipolar parts, which can be as large, and isn't given as a value. In our tests on two oxides, with parallel spins, it was 0.9 and 2.9 times the measured one.", "The isomer shift is against Ru metal, from the density at the nucleus by a straight line that is fitted to the measured shifts of 11 sites. Four of those are complex ions, which we calculated in salts of our own choice. We haven't compared this nucleus's calculated couplings with measured ones.", "The gradients are those of the magnetic state, whose order, uneven filling of the orbitals or slight distortion can give a site a gradient or an asymmetry that the structure's symmetry forbids.", "The remaining notes are on the crystal's structure and ground state.", "r²SCAN can give a metal moments that are too large, or that the real one lacks, and can choose the wrong order.", "r²SCAN's large moments on Mn made several metals' volumes over 5% too large in our tests."], "caution": "The crystal's structure or ground state is in some doubt; see the notes after the results.", "values": {"sites": {"Ru": {"isomer_shift_mm_per_s": -0.1, "quadrupole_coupling_mm_per_s": 0.3, "Vzz_1e21_V_per_m2": 3.89, "asymmetry": 0.77, "Vzz_axis": "along b", "contact_hyperfine_field_T": null}}}, "structure": {"cell": {"a": 2.772, "b": 3.886, "c": 5.501}, "sites": [["Mn", "1a", 0, 0, 0], ["Mn", "2t", 0.5, 0.5, 0.2682], ["Ru", "1c", 0, 0, 0.5], ["N", "1e", 0, 0.5, 0]], "relaxed_in": "r²SCAN", "starting_structure": "a calculated one from the Alexandria database"}, "ground_state": {"method": "r²SCAN", "program": "dft", "energy_above_hull_meV_per_atom": 61, "magnetic_order": "antiferromagnetic"}, "notes_on_the_results": {"notes": ["At Ru the calculation gives a contact hyperfine field of zero.", "By Löwdin's projections, Ru's d orbitals hold 7.49 electrons, and dxy + dx²−y² − (dxz + dyz)/2 − dz² is +0.01, with z along the axis of Vzz. These counts move charge from anions to cations, so they compare only between sites with like neighbours, and to about 0.03 electron. A positive imbalance makes Vzz more positive, but uneven p orbitals, which aren't counted, often outweigh it.", "The remaining notes are on the crystal's structure and ground state.", "In its magnetic order, a distortion shifts atoms by up to 0.09 Å, which is averaged out in the structure that is given."]}, "run_times": {"this_property": ["r²SCAN single point with electric field gradients, 2 runs (10 atoms, spin-polarised): 1.7 min (1,536 k-points) and 3.5 min (3,456 k-points) on 16 vCPUs (AMD EPYC).", "r²SCAN single point (10 atoms, 864 k-points, spin-polarised): 73 s on 16 vCPUs (AMD EPYC).", "Together these used 1.7 vCPU-hours."]}}